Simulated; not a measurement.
{"formula": "MgAu6Zn5", "space_group": "Immm", "property": "Bader charges", "method": {"name": "r²SCAN, with Bader's analysis of the density", "program": "our DFT code", "known_error": "In our tests on over 100 crystals, our DFT code's and VASP's mean charges of an element differed by 0.01 e in the median, and by about 0.3 e at most, in perchlorates, where our DFT code's match a calculation with all the electrons."}, "notes": ["Sites are numbered by element in the order of the structure's list, and are given only where an element's atoms differ by 0.05 e or more.", "A Bader charge is not an oxidation state: in a salt it's usually smaller, and in an alloy it also counts how the atoms share the space.", "Our own script averages the atoms' charges, and gives any maximum of the density on a bond between two like atoms of a non-metal or metalloid to those atoms.", "Electrons between the atoms, as in an electride, count as an atom's unless the density has a maximum there.", "The values leave out spin–orbit coupling."], "values": {"mean_charges_e": {"Mg": 1.64, "Au": -0.77, "Zn": 0.59}, "charges_of_unlike_sites_e": {"Au1": -0.87, "Au2": -0.72, "Zn1": 0.58, "Zn2": 0.63, "Zn3": 0.56}, "mean_basin_volumes_Å3": {"Mg": 5.4, "Au": 21.2, "Zn": 11.6}}, "structure": {"cell": {"a": 4.458, "b": 6.42, "c": 13.33}, "sites": [["Mg", "2a", 0, 0, 0], ["Au", "4h", 0, 0.2396, 0.5], ["Au", "8l", 0, 0.2549, 0.1709], ["Zn", "2d", 0.5, 0, 0.5], ["Zn", "4i", 0, 0, 0.3327], ["Zn", "4j", 0.5, 0, 0.1596]], "relaxed_in": "r²SCAN", "starting_structure": "a calculated one from the Alexandria database"}, "ground_state": {"method": "r²SCAN", "program": "our DFT code", "energy_above_hull_meV_per_atom": 8, "magnetic_order": "none"}, "run_times": {"this_property": ["Our DFT code, r²SCAN single point with Bader charges (12 atoms, 480 k-points): 16 s on 16 vCPUs (AMD EPYC)."]}}